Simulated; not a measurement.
{"material": "amorphous SiO₂/largely crystalline HfO₂ with an oxide layer of 75% Sn and 25% Al", "family": "dipole layers between amorphous silica and largely crystalline hafnia", "design": {"dopant": "Sn", "codopant": "Al", "share": 25}, "added_cations_1e14_per_cm2": {"Al": 1.81, "Sn": 5.44}, "method": "Learned potentials made this structure. NEP89 quenched the two films, and PET-MAD relaxed them, and then, with every mass set to 25 u, melted the middle of the stack at 5000 K, held it at 3200 K for 4.5 ps, cooled it to 1400 K in 9 ps and then to 100 K, and relaxed it. r²SCAN at 500 eV (PAW, Γ point, dipole correction) then relaxed it for up to 12 steps, towards 0.12 eV/Å. Atoms tagged 0 stayed where the potentials put them, and those tagged 2 moved as one body. The undoped stacks' and crystalline oxides' values were calculated beforehand in the DFT code, with the same PAW files. A threshold shift is the vacuum step of a blank, which is the same stack with a layer of HfO₂, less this stack's.", "check_against_measurements": "This method missed its check: for six elements, differences between mean shifts were 0.32 V off, where 0.25 was allowed and predicting no change gives 0.44. That supports a large change's direction, and not its size. The other quantities are unchecked. Measured with Al alone, in other stacks: +40 mV for each 10¹⁴/cm² (Suarez-Segovia et al., IEEE Electron Device Letters), and +0.12 V for 0.56 nm of its oxide (Zheng et al., IEEE Transactions on Electron Devices, 2022). No measured shift was compared for Sn.", "limits": "There is no silicon channel, gate metal or fixed charge, and the layer was put at the interface by hand. The potentials have no explicit long-range electrostatics. PET-MAD's energies favour large dipoles more than r²SCAN's do, so it probably exaggerates differences between layers. The slab's free faces can set its gap. The melt's height is fixed by an assumed volume for each oxide, which the added thickness mostly repeats.", "note": "This is one small glass. Its step scatters from glass to glass by 0.6 to 1.2 V, depending on the layer, so only the mean of many is a prediction. A state's shares are as the DFT code divides it among the atoms, and another division would give other shares.", "zero_of_the_shifts": "The blank only adds HfO₂ to HfO₂, which should shift nothing, yet its vacuum step lies 0.26 ± 0.05 V from that of the stack with no layer, for an unknown cause. So the zero of these shifts is unsure by about that much, and those from the blank were mostly more negative than the measured ones.", "threshold_shift_of_all_cells_V": {"mean": 0.015, "standard_error": 0.067, "cells": 117, "mean_from_the_stack_with_no_layer": 0.282}, "r2SCAN": {"vacuum_step_hafnia_less_silica_eV": -1.295, "slab_gap_eV": 2.992, "highest_filled_state_shares": {"O": 0.94, "Si": 0.0, "Hf": 0.05, "Sn": 0.0, "Al": 0.0}, "lowest_empty_state_shares": {"O": 0.6, "Si": 0.02, "Hf": 0.03, "Sn": 0.33, "Al": 0.02}, "threshold_shift_V": -0.331, "largest_force_left_eV_per_angstrom": 0.076, "dopants": {"Al": {"effective_coordination_number": 3.92, "oxygen_bond_angstrom": 1.765, "share_of_its_oxygens_on_Si": 0.29, "share_of_its_oxygens_on_Hf": 0.57}, "Sn": {"effective_coordination_number": 4.65, "oxygen_bond_angstrom": 2.0, "share_of_its_oxygens_on_Si": 0.39, "share_of_its_oxygens_on_Hf": 0.48}}, "Si_O_Si_bridges": 42, "oxygens_on_one_Si": 12, "O_O_bonds": 0}, "structure_from_the_learned_potentials": {"cell_angstrom": [10.5, 10.5, 29.0], "elements": "O Si O O O O O O O O O O O Si Si Si O O Si Si O O O O Si Si O Si Si O Si O Si O O O O Si O Si Si O O O Si O O O O O Si O O O O O O O Si O Si O Si O O Si Si Si Si O O O O Hf O O O Hf O O O Hf O O Hf O O Hf Hf O O Hf O O O O Hf O O O O Hf Hf O Hf O Hf Hf O Hf O O O Hf O O Hf O O Hf O O O Hf Hf O Hf O O O O Hf Hf O O Hf O O O O O Hf O O Sn O O Sn O Al O Al O O O O Sn O O O O Sn Sn Sn O O O", "tags": "10011000111011110011001000001110011011000111110101101001111000011100110012112122211122112221111112212122222121121222112122112111221221122111222111111111111111111111111", "positions_angstrom": [[7.443, 9.246, 11.842], [8.002, 7.991, 5.948], [7.133, 3.147, 7.319], [8.034, 6.459, 9.342], [1.889, 8.798, 14.408], [8.863, 3.274, 5.411], [6.727, 7.056, 5.561], [1.797, 2.548, 8.398], [9.665, 7.688, 12.02], [0.151, 2.938, 15.68], [3.671, 6.953, 13.258], [3.029, 1.208, 6.484], [9.961, 10.25, 11.802], [6.017, 10.053, 11.835], [9.416, 3.639, 11.579], [4.916, 6.054, 13.73], [7.755, 9.486, 5.286], [6.931, 1.698, 5.062], [4.82, 4.7, 11.125], [2.159, 0.592, 16.81], [6.109, 5.636, 7.694], [7.339, 0.576, 7.422], [10.232, 2.949, 10.37], [2.779, 5.827, 8.299], [5.842, 5.8, 6.107], [6.678, 1.872, 8.189], [9.803, 2.257, 7.867], [6.895, 0.259, 5.864], [4.608, 8.825, 9.307], [1.092, 6.257, 13.033], [0.188, 6.453, 11.74], [10.271, 7.116, 8.079], [10.006, 3.238, 6.548], [4.994, 9.655, 13.025], [5.846, 5.657, 10.346], [5.298, 10.439, 5.866], [5.05, 4.814, 12.71], [6.63, 2.396, 11.091], [10.113, 4.796, 6.994], [2.876, 5.554, 6.7], [8.895, 7.682, 8.737], [7.197, 1.858, 9.681], [7.819, 3.358, 11.623], [5.171, 9.818, 10.462], [8.993, 9.019, 11.403], [2.094, 9.496, 11.5], [8.03, 8.326, 7.532], [3.338, 5.174, 10.705], [1.516, 6.285, 6.115], [2.09, 5.616, 15.753], [0.987, 0.18, 11.418], [4.183, 9.732, 8.031], [6.371, 1.125, 12.034], [0.881, 2.665, 5.899], [4.234, 6.1, 5.976], [9.116, 8.858, 9.796], [9.242, 0.528, 14.318], [3.46, 7.805, 9.872], [2.663, 6.371, 9.821], [3.01, 3.944, 6.506], [10.464, 6.344, 6.655], [6.355, 4.455, 5.292], [4.367, 0.51, 7.069], [9.686, 5.205, 11.492], [0.854, 0.735, 9.88], [6.44, 6.393, 9.068], [2.219, 2.569, 6.818], [7.271, 3.165, 5.706], [0.392, 2.113, 9.127], [5.837, 7.874, 8.915], [9.401, 7.14, 5.649], [5.075, 1.674, 7.972], [7.34, 7.149, 20.345], [9.102, 10.105, 23.51], [2.162, 4.482, 18.267], [9.632, 10.026, 17.911], [5.601, 8.641, 22.117], [8.896, 5.822, 19.78], [2.102, 0.864, 21.93], [2.102, 3.389, 22.118], [7.352, 0.898, 23.886], [8.936, 10.11, 16.012], [5.166, 4.017, 17.358], [7.362, 3.72, 15.21], [7.351, 7.522, 22.407], [3.85, 6.149, 23.878], [0.93, 0.406, 15.791], [0.374, 8.493, 18.567], [2.102, 10.106, 23.512], [3.853, 8.957, 23.938], [9.1, 0.858, 21.927], [5.809, 0.258, 19.913], [6.963, 2.122, 20.29], [7.232, 0.478, 16.206], [0.416, 7.221, 20.273], [3.902, 2.082, 20.28], [5.401, 0.046, 16.648], [3.852, 0.899, 23.882], [2.102, 8.639, 22.119], [5.166, 8.78, 15.788], [5.602, 6.115, 21.925], [2.0, 5.796, 19.865], [3.852, 2.274, 22.411], [9.102, 3.384, 22.122], [5.602, 4.858, 23.507], [7.349, 3.708, 23.937], [3.85, 7.525, 22.408], [9.272, 0.657, 19.659], [7.351, 8.956, 23.933], [5.609, 6.222, 19.8], [3.818, 7.272, 20.32], [0.353, 3.706, 23.937], [1.782, 1.731, 17.959], [5.603, 10.107, 23.51], [9.103, 8.636, 22.119], [0.349, 6.147, 23.887], [2.207, 0.814, 19.843], [2.062, 7.242, 18.372], [9.105, 6.108, 21.926], [8.947, 6.655, 16.671], [2.096, 6.113, 21.928], [3.852, 3.708, 23.936], [9.206, 2.153, 18.366], [0.26, 3.32, 18.372], [0.351, 7.519, 22.412], [1.446, 1.27, 12.568], [5.494, 3.193, 19.327], [8.068, 8.348, 15.673], [0.352, 8.955, 23.938], [7.351, 6.15, 23.878], [2.229, 9.757, 17.825], [2.101, 4.857, 23.51], [7.35, 2.271, 22.412], [0.564, 10.002, 19.942], [6.957, 6.234, 16.47], [0.352, 2.27, 22.411], [5.602, 3.391, 22.116], [3.583, 0.821, 16.12], [0.507, 2.098, 20.224], [7.624, 10.09, 19.9], [5.604, 0.865, 21.93], [9.102, 4.856, 23.51], [0.35, 0.896, 23.882], [9.735, 5.886, 14.954], [3.529, 5.263, 16.995], [0.102, 7.923, 16.413], [0.209, 4.71, 19.92], [9.224, 3.995, 14.869], [5.235, 3.169, 10.798], [6.445, 7.686, 15.429], [4.641, 6.71, 17.929], [6.219, 4.673, 16.073], [9.12, 7.392, 18.524], [7.023, 4.769, 19.449], [9.894, 3.175, 13.111], [5.474, 9.342, 18.316], [3.7, 8.452, 18.626], [6.258, 6.902, 13.892], [4.751, 5.29, 15.212], [9.437, 4.925, 17.698], [3.727, 9.962, 20.023], [3.219, 8.842, 12.998], [1.126, 7.021, 14.851], [0.385, 1.52, 14.197], [4.257, 4.731, 19.907], [1.178, 6.602, 10.44], [5.47, 1.415, 18.278]]}, "structure_after_r2SCAN": {"cell_angstrom": [10.5, 10.5, 29.0], "elements": "O Si O O O O O O O O O O O Si Si Si O O Si Si O O O O Si Si O Si Si O Si O Si O O O O Si O Si Si O O O Si O O O O O Si O O O O O O O Si O Si O Si O O Si Si Si Si O O O O Hf O O O Hf O O O Hf O O Hf O O Hf Hf O O Hf O O O O Hf O O O O Hf Hf O Hf O Hf Hf O Hf O O O Hf O O Hf O O Hf O O O Hf Hf O Hf O O O O Hf Hf O O Hf O O O O O Hf O O Sn O O Sn O Al O Al O O O O Sn O O O O Sn Sn Sn O O O", "tags": "10011000111011110011001000001110011011000111110101101001111000011100110012112122211122112221111112212122222121121222112122112111221221122111222111111111111111111111111", "positions_angstrom": [[7.423, 9.293, 11.818], [8.002, 7.991, 5.948], [7.133, 3.147, 7.319], [8.03, 6.466, 9.344], [1.955, 8.896, 14.516], [8.863, 3.274, 5.411], [6.727, 7.056, 5.561], [1.797, 2.548, 8.398], [9.651, 7.756, 12.026], [0.074, 3.099, 15.688], [3.703, 7.053, 13.108], [3.029, 1.208, 6.484], [9.918, 10.308, 11.82], [6.012, 10.121, 11.825], [9.42, 3.735, 11.561], [4.899, 6.161, 13.702], [7.755, 9.486, 5.286], [6.931, 1.698, 5.062], [4.814, 4.746, 11.141], [2.002, 0.746, 16.83], [6.109, 5.636, 7.694], [7.339, 0.576, 7.422], [10.248, 3.036, 10.362], [2.779, 5.827, 8.299], [5.842, 5.8, 6.107], [6.678, 1.872, 8.189], [9.803, 2.257, 7.867], [6.895, 0.259, 5.864], [4.617, 8.846, 9.312], [1.096, 6.423, 13.065], [0.204, 6.546, 11.751], [10.271, 7.116, 8.079], [10.006, 3.238, 6.548], [4.984, 9.773, 13.024], [5.832, 5.695, 10.345], [5.298, 10.439, 5.866], [5.057, 4.888, 12.722], [6.64, 2.456, 11.083], [10.113, 4.796, 6.994], [2.876, 5.554, 6.7], [8.895, 7.682, 8.737], [7.189, 1.881, 9.68], [7.825, 3.444, 11.57], [5.167, 9.858, 10.456], [8.973, 9.07, 11.388], [2.066, 9.579, 11.57], [8.03, 8.326, 7.532], [3.329, 5.203, 10.713], [1.516, 6.285, 6.115], [2.021, 5.784, 15.748], [0.949, 0.249, 11.462], [4.183, 9.732, 8.031], [6.395, 1.186, 12.028], [0.881, 2.665, 5.899], [4.234, 6.1, 5.976], [9.118, 8.871, 9.787], [9.091, 0.755, 14.329], [3.462, 7.832, 9.862], [2.666, 6.4, 9.819], [3.01, 3.944, 6.506], [10.464, 6.344, 6.655], [6.355, 4.455, 5.292], [4.367, 0.51, 7.069], [9.713, 5.295, 11.496], [0.82, 0.788, 9.92], [6.436, 6.411, 9.062], [2.219, 2.569, 6.818], [7.271, 3.165, 5.706], [0.385, 2.15, 9.135], [5.848, 7.898, 8.918], [9.401, 7.14, 5.649], [5.075, 1.674, 7.972], [7.18, 7.34, 20.361], [8.93, 10.284, 23.53], [2.027, 4.67, 18.275], [9.453, 10.199, 17.929], [5.43, 8.821, 22.137], [8.729, 6.017, 19.806], [1.93, 1.044, 21.95], [1.931, 3.569, 22.139], [7.18, 1.078, 23.906], [8.79, 10.315, 16.028], [5.057, 4.206, 17.361], [7.294, 3.927, 15.233], [7.179, 7.702, 22.427], [3.678, 6.329, 23.898], [0.786, 0.53, 15.794], [0.199, 8.682, 18.604], [1.93, 10.286, 23.532], [3.681, 9.137, 23.958], [8.928, 1.038, 21.947], [5.621, 0.436, 19.939], [6.8, 2.298, 20.307], [7.087, 0.662, 16.248], [0.229, 7.401, 20.299], [3.742, 2.253, 20.293], [5.257, 0.198, 16.668], [3.68, 1.078, 23.902], [1.93, 8.819, 22.14], [5.092, 8.959, 15.741], [5.431, 6.295, 21.945], [1.823, 5.972, 19.882], [3.68, 2.454, 22.431], [8.93, 3.564, 22.142], [5.43, 5.038, 23.527], [7.177, 3.888, 23.957], [3.678, 7.705, 22.429], [9.083, 0.85, 19.672], [7.179, 9.136, 23.954], [5.454, 6.41, 19.82], [3.66, 7.452, 20.34], [0.181, 3.885, 23.957], [1.617, 1.897, 17.96], [5.431, 10.287, 23.53], [8.932, 8.816, 22.139], [0.177, 6.326, 23.907], [2.032, 1.0, 19.868], [1.888, 7.432, 18.421], [8.933, 6.288, 21.946], [8.84, 6.817, 16.661], [1.924, 6.293, 21.948], [3.681, 3.888, 23.956], [9.054, 2.334, 18.356], [0.106, 3.497, 18.366], [0.18, 7.699, 22.432], [1.363, 1.359, 12.604], [5.347, 3.368, 19.332], [7.989, 8.533, 15.648], [0.181, 9.135, 23.958], [7.179, 6.329, 23.898], [2.057, 9.929, 17.86], [1.93, 5.037, 23.53], [7.179, 2.451, 22.432], [0.381, 10.194, 19.968], [6.841, 6.44, 16.49], [0.18, 2.45, 22.431], [5.43, 3.571, 22.136], [3.433, 0.964, 16.149], [0.344, 2.289, 20.234], [7.441, 10.275, 19.906], [5.433, 1.045, 21.95], [8.93, 5.036, 23.53], [0.178, 1.076, 23.902], [9.651, 6.056, 14.924], [3.422, 5.43, 17.012], [0.001, 8.079, 16.431], [0.035, 4.9, 19.908], [9.155, 4.158, 14.875], [5.233, 3.215, 10.815], [6.372, 7.865, 15.398], [4.465, 6.9, 17.939], [6.128, 4.868, 16.088], [8.967, 7.55, 18.512], [6.878, 4.961, 19.461], [9.849, 3.312, 13.124], [5.296, 9.504, 18.336], [3.524, 8.63, 18.659], [6.235, 7.016, 13.889], [4.668, 5.459, 15.203], [9.312, 5.078, 17.642], [3.547, 10.136, 20.052], [3.22, 8.937, 13.047], [1.021, 7.184, 14.884], [0.279, 1.664, 14.203], [4.123, 4.906, 19.912], [1.19, 6.661, 10.447], [5.305, 1.586, 18.295]]}, "run_times": ["melt and quench of 2 cells with the learned potential PET-MAD, 64 runs (167 atoms): 3,048 to 6,376 s each on 4 vCPUs (AMD EPYC, Intel Xeon).", "r²SCAN relaxation, 128 runs (167 atoms): 121 to 1,069 s each on 16 vCPUs (AMD EPYC, Intel Xeon).", "HSE06 single point, 2 runs (167 atoms): 649 to 962 s each on 16 vCPUs (Intel Xeon)."]}